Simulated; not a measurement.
{"title": "Selective deposition: binding and first reactions of PCl₃ [phosphorus trichloride] on dried amorphous SiO₂, with strained, exposed Si and 1.4 free OH per nm²", "notation": "A star marks what is bound to the surface.", "series": [{"series": "Selective deposition: PCl₃ [phosphorus trichloride] on each surface", "what_changes": "the surface"}, {"series": "Selective deposition: each precursor on dried amorphous SiO₂, with strained, exposed Si and 1.4 free OH per nm²", "what_changes": "the precursor"}], "method": {"slab": "The slab was cut from a glass that the learned potential PET-MAD-S 1.6 quenched from the melt, and that r²SCAN+rVV10 relaxed to zero stress. Its lower part is held, and the cut bonds there are capped with H or OH. That potential chose which silanols to condense, and annealed the top, and r²SCAN+rVV10 then chose among several forms. For this record DFT relaxed all but the 34 held atoms of the slab's 95 (Si₂₉H₈O₅₈), in a periodic cell of 12.05 by 12.04 Å at 91° (1.45 nm²) that is 27.5 Å high.", "dft": "Plane-wave PAW DFT, with a cutoff of 540 eV (around which the plane waves fade out), the Γ point alone, Gaussian smearing of 0.01 eV and a dipole correction. Each gas is one molecule in a box, at the same cutoff. Structures were converged on r²SCAN+rVV10's own forces, to 0.03 eV/Å unless a doubt says otherwise, by our optimiser, in which a learned potential only chooses the next point. Each energy is then a single point with a search for lower electronic states, magnetic ones included. The values in HSE06-D3(BJ), optB88-vdW, rev-vdW-DF2 and ωB97M-V are such single points on r²SCAN+rVV10's structures, and not those methods' own minima or saddles.", "search_for_poses": "Poses of the whole molecule were proposed by the learned potential PET-MAD-S 1.6.0 and another learned potential, from 208 starts and by brief heating. DFT relaxed 6 of the lowest. The bound state is the lowest that stayed whole, of those and of the reactions' own starts, and a lower one may exist.", "search_for_reactions": "The sorts of reaction were chosen by rule, from the molecule's groups and the face's sites. Each was searched with the potential PET-MAD (PET-MAD-S 1.6, learned from r²SCAN without spin), with D3(BJ) added, from many docked starts at a few sites of each kind and from the lowest poses, by climbing from half-made bonds and by driving them. A second search with a learned potential proposed further paths. DFT followed the likeliest paths of the likeliest sorts, going by their tops and by how firmly their products are held. A product is its own path's, and a lower one may lie at another site. A saddle has a negative curvature in DFT, and was followed down on both sides. No barrier was searched for between the gas, the bound state and a path's own start, unless its outcome or doubts say so. A lower path, or another reaction altogether, may exist.", "warnings": "The optimiser's points go through the program's interface for dynamics, which can warn of a trajectory's energy whenever the search jumps to an unrelated structure. A real change of electronic state at a given structure shows against its single point, and is then listed as a doubt.", "states": "All of these are r²SCAN+rVV10's, unless a key names another method. An atom's number is its place in the cell, and a bonded neighbour is any atom within about 1.3 times the sum of the covalent radii, which at a saddle can be a mere contact. Energies count from the surface before the step, with any arriving gas far away. An imaginary wavenumber is from DFT's curvature along a direction that the optimiser's model gave, so its size is a lower limit. A slab's gap and edges are those of the whole thin slab at its k-points, surface states and underside included, so they aren't the material's own. Where a molecule has no bound empty level, its LUMO is a state of its box. The dipole is the whole cell's, and is positive where its positive end is on top. Lists of vibrations hold the other atoms still, and so can give a smaller imaginary one. Positions are those of the molecule and the atoms that hold it, with the vacuum along +z."}, "known_errors": ["This method's transition states missed our check against measurements: r²SCAN+rVV10 put 18 of 19, mostly of small molecules on silicon and metals, lower against the gas than experiments do, and was off by 0.38 eV on average (76% of their mean size, or 3.7 decades in a rate at 250 °C), and rev-vdW-DF2 by 0.30 eV (59%). A second check judged r²SCAN+rVV10's mean errors by pass marks that we fixed beforehand. Its measurements are mostly of small molecules, and its desorptions mostly of weakly bound ones, near 200 K. The 55 free-energy barriers to desorption from metals were 22% off, mostly too high, which passes, but is no better than guessing one value for all (rev-vdW-DF2 was 30% off, mostly too low, and misses). Without Au and Ag r²SCAN+rVV10's error is 32%, which would miss. The 31 on bare oxides and graphite were 18% off, which passes (rev-vdW-DF2 was 29% off, and misses). The 20 prefactors of desorption were 1.5 decades off, mostly too high, which only just passes, but is no better than guessing one value for all. The 16 free-energy barriers to a first reaction on metals were 26% off, mostly too low, which misses (rev-vdW-DF2 was 26% off, mostly too low, and misses). The 14 free-energy barriers to a layer's decomposition on metals were 51% off, mostly too high, which misses, and is no better than guessing one value for all (rev-vdW-DF2 was 50% off, and misses). The worst was four times too high, in a perfect layer that left its fragments no free site, and 3 more layers gave no value. The 10 chances that a precursor reacts at a collision were 4.2 decades off, too high in 8, which misses, and is no better than guessing one value for all (rev-vdW-DF2 was 4.0 decades off, too high in 8, and misses). About half of those references are our estimates from the dose that saturates a face, whereas the calculation is for its best site. The 12 chances that H₂ or CH₄ reacts at a collision with a metal were 1.6 decades off, too high in 12, which passes (rev-vdW-DF2 was 1.0 decades off, too high in 10, and passes). The 43 full layers' densities were 27% off, which misses. On metals the outcome was right for 42 of 43 molecules that react on heating, and 18 of 27 that leave whole, which misses. Another 5 of its slowest cases hadn't ended. No rate was checked for a precursor of Mo, Ru or Hf, on a native oxide, or for any precursor on a layer.", "In r²SCAN+rVV10, 39 bound states moved by 0.02 eV on average (1% of the binding), and by 0.2 eV at most. The tops of 34 fastest reactions moved by 0.11 eV (11% of the barrier): four were lower by 0.1 to 0.5 eV, and three were higher, the worst by 0.8 and 1.2 eV. Once a slower reaction's top fell by 0.5 eV, which made it the fastest. Both searches share their potentials and their rules for sites, so they can miss the same path.", "Outside the rates, energies are electronic ones, extrapolated to no smearing, with no zero-point, thermal or entropy terms and no spin–orbit coupling. They hold for this slab and coverage, and the slab's size wasn't varied for this case.", "The face is one ideal slab, without steps, defects or impurities other than any that its description names, and it carries one such molecule in each cell.", "These are calculated steps on ideal slabs, and no forecast of whether or where a film grows, even where the methods agree. A rule that we built on such steps called 22 of 50 published cases of selective deposition rightly (44%), where always saying “no selectivity” gets 25.", "The dried SiO₂ slab isn't in its lowest form. The values here count from the slab as it was prepared, unless they say otherwise."], "doubts": ["This is one patch of 1.5 nm² of one glass, whose sites differ from each other and from other patches'. It has strained small rings, and hollows about 5 Å deep. Its two silanols are a vicinal pair, with no hydrogen bond. One top Si is strongly flattened, and may be unusually reactive."], "binding": {"value": {"quantity": "adsorption energy, which is negative where it binds. With its sign turned it's the barrier to desorption, if none lies in the way of adsorption", "eV": {"r²SCAN+rVV10": -0.6, "HSE06-D3(BJ)": -0.73, "optB88-vdW": -0.76, "rev-vdW-DF2": -0.53, "ωB97M-V": -0.66}, "agreement": "The slab's 5 methods with dispersion agree on the sign, and span 0.23 eV, or 38% of r²SCAN+rVV10's value."}, "relaxed_poses_above_the_lowest_in_r²SCAN+rVV10_eV": "0.00, 0.00, 0.01, 0.01, 0.01, 0.02. These are the relaxations' own energies, before any search for a lower magnetic state.", "held_by": "1 hydrogen bond between its Cl and the face's H", "shortest_distances_Å": {"its Cl to the face's H": 2.58}, "states": {"the surface alone": {"bonded_neighbours_Å": {"O56": "Si41 1.64, Si62 1.65", "H92": "O91 0.96"}, "bader_charges_e": {"O56": -1.67, "H92": 0.61}, "gap_eV": {"r²SCAN+rVV10": 5.8, "HSE06-D3(BJ)": 6.91}, "band_edges_from_the_vacuum_eV": {"r²SCAN+rVV10": {"highest_filled": -8.0, "lowest_empty": -2.2}, "HSE06-D3(BJ)": {"highest_filled": -8.93, "lowest_empty": -2.02}}, "dipole_e_Å": -0.41}, "the free molecule": {"bonded_neighbours_Å": {"P96": "Cl98 2.06, Cl99 2.06, Cl97 2.06", "Cl97": "P96 2.06", "Cl99": "P96 2.06"}, "bader_charges_e": {"P96": 1.64, "Cl97": -0.55, "Cl99": -0.55}, "homo_lumo_gap_eV": {"r²SCAN+rVV10": 5.21, "HSE06-D3(BJ)": 6.04}}, "the bound molecule": {"bonded_neighbours_Å": {"O56": "Si62 1.65, Si41 1.65", "H92": "O91 0.96", "P96": "Cl98 2.05, Cl97 2.06, Cl99 2.08", "Cl97": "P96 2.06", "Cl99": "P96 2.08"}, "bader_charges_e": {"O56": -1.68, "H92": 0.61, "P96": 1.63, "Cl97": -0.53, "Cl99": -0.54, "sum over the atoms from the gas": 0.02}, "gap_eV": {"r²SCAN+rVV10": 5.02, "HSE06-D3(BJ)": 5.9}, "dipole_e_Å": -0.34}}, "vibrations": {"method": "r²SCAN+rVV10, harmonic, with imaginary wavenumbers written as negative", "moving_atoms": "Cl3P", "zero_point_energy_less_the_reactants_eV": 0.02, "wavenumbers_per_cm": [497, 482, 460, 252, 191, 183, 93, 50, 45, 37, 35, 24]}, "positions_Å": "Si41 1.37 3.33 11.76; O56 1.77 4.64 12.68; Si62 1.19 6.18 12.75; O91 7.34 6.72 15.61; H92 6.48 6.39 15.91; P96 3.37 4.75 15.37; Cl97 4.78 4.66 13.87; Cl98 2.86 2.77 15.54; Cl99 4.65 4.94 17.00"}, "reactions": [{"sort": "scission of its P–Cl bond", "equation": "PCl₃ → PCl₂* + Cl*, opening one of the face's Si–O bonds", "reacting_bonds": {"where_the_path's_search_began": "with the molecule's P brought to an O atom bonded to two Si, and its Cl to a Si atom bonded to four O, across the bond between those", "bonds_to_form": ["P96–O66", "Cl99–Si71"], "bonds_to_break": ["P96–Cl99", "O66–Si71"]}, "outcome": "One saddle was found on the path. At the path's start the molecule had already made a five-fold adduct with the face. Driven back in DFT, that met no clear barrier.", "values": [{"quantity": "barrier, from the bound molecule to the highest saddle", "eV": {"r²SCAN+rVV10": 0.43, "HSE06-D3(BJ)": 0.45, "optB88-vdW": 0.61, "rev-vdW-DF2": 0.5, "ωB97M-V": 0.64}, "agreement": "The slab's 5 methods with dispersion span 0.21 eV, or 49% of r²SCAN+rVV10's value."}, {"quantity": "energy of the highest saddle, from the reactants apart", "eV": {"r²SCAN+rVV10": -0.16, "HSE06-D3(BJ)": -0.27, "optB88-vdW": -0.15, "rev-vdW-DF2": -0.03, "ωB97M-V": -0.03}, "agreement": "The slab's 5 methods with dispersion agree on the sign, and span 0.24 eV, or 150% of r²SCAN+rVV10's value."}, {"quantity": "reaction energy with all the products on the surface, from the reactants apart", "eV": {"r²SCAN+rVV10": -1.72, "HSE06-D3(BJ)": -1.87, "optB88-vdW": -1.6, "rev-vdW-DF2": -1.42, "ωB97M-V": -1.69}, "agreement": "The slab's 5 methods with dispersion agree on the sign, and span 0.45 eV, or 26% of r²SCAN+rVV10's value."}], "states": [{"state": "the path's start", "is": "a minimum", "energy_eV": -0.59, "lengths_Å": {"P96–O66": 2.67, "Cl99–Si71": 3.83, "P96–Cl99": 2.01, "O66–Si71": 1.73}, "bonded_neighbours_Å": {"O66": "Si57 1.64, Si71 1.73", "Si71": "O65 1.68, O78 1.71, O90 1.72, O66 1.73, P96 2.41", "P96": "Cl98 2.00, Cl99 2.01, Cl97 2.01, Si71 2.41", "Cl99": "P96 2.01"}, "bader_charges_e": {"O66": -1.64, "Si71": 3.26, "P96": 1.71, "Cl99": -0.55, "sum over the atoms from the gas": 0.06}, "gap_eV": {"r²SCAN+rVV10": 4.34, "HSE06-D3(BJ)": 5.57}, "dipole_e_Å": 0.08, "other_bonds_since_the_reactants": "Si71–P96 formed"}, {"state": "the saddle", "is": "a saddle", "energy_eV": -0.16, "lengths_Å": {"P96–O66": 2.04, "Cl99–Si71": 3.53, "P96–Cl99": 2.09, "O66–Si71": 2.13}, "angles_deg": {"Cl99–P96–O66": 168, "Si71–O66–P96": 65, "P96–Cl99–Si71": 37, "O66–Si71–Cl99": 89}, "imaginary_wavenumber_per_cm": 180, "bonded_neighbours_Å": {"O66": "Si57 1.64, Si71 2.13, P96 2.04", "Si71": "O65 1.64, O78 1.66, O90 1.68, O66 2.13, P96 2.25", "P96": "Cl98 1.99, Cl97 2.02, Cl99 2.09, O66 2.04, Si71 2.25", "Cl99": "P96 2.09"}, "bader_charges_e": {"O66": -1.52, "Si71": 3.22, "P96": 1.62, "Cl99": -0.55, "sum over the atoms from the gas": -0.03}, "gap_eV": {"r²SCAN+rVV10": 4.54, "HSE06-D3(BJ)": 5.58}, "dipole_e_Å": -0.31}, {"state": "the path's end", "is": "a minimum", "energy_eV": -1.72, "lengths_Å": {"P96–O66": 1.56, "Cl99–Si71": 2.11, "P96–Cl99": 2.98, "O66–Si71": 3.41}, "bonded_neighbours_Å": {"O66": "P96 1.56, Si57 1.65", "Si71": "O78 1.64, O65 1.69, O90 1.69, Cl99 2.11, P96 2.44", "P96": "O66 1.56, Cl98 2.00, Cl97 2.03, Si71 2.44", "Cl99": "Si71 2.11"}, "bader_charges_e": {"O66": -1.63, "Si71": 3.22, "P96": 1.98, "Cl99": -0.77, "sum over the atoms from the gas": 0.07}, "gap_eV": {"r²SCAN+rVV10": 5.11, "HSE06-D3(BJ)": 6.03}, "dipole_e_Å": -0.4, "other_bonds_since_the_reactants": "Si71–P96 formed"}], "vibrations_at_its_top": {"method": "r²SCAN+rVV10, harmonic, with imaginary wavenumbers written as negative", "moving_atoms": "Cl3O2PSi", "zero_point_energy_less_the_reactants_eV": 0.02, "wavenumbers_per_cm": [953, 734, 668, 619, 601, 577, 472, 417, 402, 374, 345, 290, 281, 223, 164, 149, 115, 71, 55, 24, -97]}, "positions_Å": {"the saddle": "Si57 11.45 10.59 12.89; O65 10.12 13.43 13.41; O66 10.34 11.00 14.04; Si71 9.08 12.67 14.42; O78 8.48 14.08 15.05; O90 7.67 11.77 14.45; P96 10.31 11.61 15.98; Cl97 12.32 11.72 15.97; Cl98 9.69 9.78 16.49; Cl99 10.02 12.54 17.82", "the path's end": "Si57 11.77 10.26 12.58; O65 10.09 13.28 13.51; O66 10.66 10.21 13.81; Si71 9.00 13.02 14.77; O78 8.33 14.51 14.61; O90 7.63 12.03 14.69; P96 10.29 10.98 15.11; Cl97 12.10 11.29 15.99; Cl98 9.39 9.60 16.24; Cl99 9.58 13.36 16.77"}}, {"sort": "exchange of its Cl with the face's O–H", "equation": "O–H* + PCl₃ → O–PCl₂* + HCl", "reacting_bonds": {"where_the_path's_search_began": "at an OH bonded to one Si, with that group's own hydrogen", "bonds_to_form": ["H92–Cl97", "P96–O91"], "bonds_to_break": ["O91–H92", "P96–Cl97"]}, "outcome": "One saddle was found on the path.", "values": [{"quantity": "barrier, from the bound molecule to the highest saddle", "eV": {"r²SCAN+rVV10": 1.37, "HSE06-D3(BJ)": 1.49, "optB88-vdW": 1.28, "rev-vdW-DF2": 1.25, "ωB97M-V": 1.52}, "agreement": "The slab's 5 methods with dispersion span 0.27 eV, or 20% of r²SCAN+rVV10's value."}, {"quantity": "energy of the highest saddle, from the reactants apart", "eV": {"r²SCAN+rVV10": 0.78, "HSE06-D3(BJ)": 0.77, "optB88-vdW": 0.52, "rev-vdW-DF2": 0.72, "ωB97M-V": 0.86}, "agreement": "The slab's 5 methods with dispersion agree on the sign, and span 0.34 eV, or 44% of r²SCAN+rVV10's value."}, {"quantity": "reaction energy with all the products on the surface, from the reactants apart", "eV": {"r²SCAN+rVV10": -0.63, "HSE06-D3(BJ)": -0.74, "optB88-vdW": -0.76, "rev-vdW-DF2": -0.55, "ωB97M-V": -0.74}, "agreement": "The slab's 5 methods with dispersion agree on the sign, and span 0.21 eV, or 33% of r²SCAN+rVV10's value."}, {"quantity": "reaction energy with the by-product in the gas, from the reactants apart", "eV": {"r²SCAN+rVV10": -0.42, "HSE06-D3(BJ)": -0.5, "optB88-vdW": -0.5, "rev-vdW-DF2": -0.35, "ωB97M-V": -0.53}, "agreement": "The slab's 5 methods with dispersion agree on the sign, and span 0.18 eV, or 43% of r²SCAN+rVV10's value."}, {"quantity": "desorption energy of the by-product, which includes the surface's relaxation afterwards, with no barrier searched for", "eV": {"r²SCAN+rVV10": 0.21, "HSE06-D3(BJ)": 0.25, "optB88-vdW": 0.27, "rev-vdW-DF2": 0.2, "ωB97M-V": 0.21}, "agreement": "The slab's 5 methods with dispersion agree on the sign, and span 0.07 eV, or 33% of r²SCAN+rVV10's value."}], "states": [{"state": "the saddle", "is": "a saddle", "energy_eV": 0.78, "lengths_Å": {"H92–Cl97": 2.14, "P96–O91": 2.22, "O91–H92": 0.98, "P96–Cl97": 2.33}, "angles_deg": {"O91–H92–Cl97": 118, "P96–Cl97–H92": 69, "H92–O91–P96": 98, "Cl97–P96–O91": 74}, "imaginary_wavenumber_per_cm": 86, "bonded_neighbours_Å": {"O91": "H92 0.98, Si72 1.66, P96 2.22", "H92": "O91 0.98", "P96": "Cl99 2.04, Cl98 2.18, Cl97 2.33, O91 2.22", "Cl97": "P96 2.33"}, "bader_charges_e": {"O91": -1.41, "H92": 0.64, "P96": 1.48, "Cl97": -0.53}, "gap_eV": {"r²SCAN+rVV10": 2.82, "HSE06-D3(BJ)": 3.65}, "dipole_e_Å": -0.5}, {"state": "the path's end", "is": "a minimum", "energy_eV": -0.63, "lengths_Å": {"H92–Cl97": 1.29, "P96–O91": 1.61, "O91–H92": 2.09, "P96–Cl97": 4.17}, "bonded_neighbours_Å": {"O91": "P96 1.61, Si72 1.66", "H92": "Cl97 1.29", "P96": "O91 1.61, Cl99 2.07, Cl98 2.08", "Cl97": "H92 1.29"}, "bader_charges_e": {"O91": -1.62, "H92": 0.32, "P96": 1.89, "Cl97": -0.33}, "gap_eV": {"r²SCAN+rVV10": 5.08, "HSE06-D3(BJ)": 5.85}, "dipole_e_Å": -0.54}, {"state": "the surface after the step", "is": "a minimum", "lengths_Å": {"P96–O91": 1.6}, "bonded_neighbours_Å": {"O91": "P96 1.60, Si72 1.65", "P96": "O91 1.60, Cl99 2.07, Cl98 2.09"}, "bader_charges_e": {"O91": -1.62, "P96": 1.89}, "gap_eV": {"r²SCAN+rVV10": 4.95, "HSE06-D3(BJ)": 5.71}, "band_edges_from_the_vacuum_eV": {"r²SCAN+rVV10": {"highest_filled": -7.2, "lowest_empty": -2.25}, "HSE06-D3(BJ)": {"highest_filled": -7.75, "lowest_empty": -2.04}}, "dipole_e_Å": -0.46}]}], "rates": {"about": "Rates are by transition-state theory, from each named method's energies on r²SCAN+rVV10's structures, with a value for each temperature. The spread is the range of the methods' logarithms. rev-vdW-DF2 and optB88-vdW are close kin, so their agreement shows little. Gases are ideal, with their translation, rigid rotation, symmetry number and spin. Calculated vibrations are r²SCAN+rVV10's harmonic ones, of the whole molecule and of the surface's light atoms that it engages. A small imaginary one counts as real, and any under 50 cm⁻¹ is raised to that. Estimated vibrations come from a rule of ours, which turns a gas's rigid motions into soft vibrations and is fitted to calculated ones, so their prefactors are only typical ones. On 919 calculated states, most of them outside that fit, it misses the free energy's thermal part by 12% on average (about 13-fold in a rate at 280 °C), and by far more with bulky ligands, so it's shifted to match a like calculated state where there is one. Every site is taken to cover 0.2 nm², to match the calculated one, to ignore its neighbours and to trap each molecule that strikes it while it's empty. Desorption follows from that by detailed balance. “At once” marks a constant over kT/h, about 10¹³ s⁻¹, where this theory fails and no spread is given. A reaction's rate is how fast an unreacted site is converted for good, if that were its only reaction. A product can fall back until its by-product leaves, or until a further step uses it up, which is assumed to take a second. Only the time that a site spends unreacted is counted, so a rate can exceed that step's. The rate includes the wait for a molecule, so it can't exceed the collisions, and methods that all reach that limit may still differ on the barrier. Tunnelling, other conformers and a weakly bound molecule's free gliding are left out, so the spread isn't the whole error. These are single steps on an ideal face, and not rates of growth.", "celsius": [150, 250, 350, 450], "gas_pressure_Pa": 10, "log10_collisions_with_a_site_per_second": [4.3, 4.3, 4.3, 4.2], "the_whole_molecule": {"vibrations": "calculated", "entropy_of_adsorption_J_per_mol_K_at_250_C_and_1_bar": -153, "desorption": {"log10_prefactor_per_second_at_250_C": 16.1, "arrhenius_activation_energy_eV_at_250_C": {"r²SCAN+rVV10": 0.48, "rev-vdW-DF2": 0.42, "optB88-vdW": 0.65, "HSE06-D3(BJ)": 0.61, "ωB97M-V": 0.55}, "log10_rate_constant_per_second": {"r²SCAN+rVV10": [10.3, 11.4, 12.1, 12.6], "rev-vdW-DF2": [11.0, 12.0, 12.7, 13.1], "optB88-vdW": [8.3, 9.8, 10.8, 11.5], "HSE06-D3(BJ)": [8.7, 10.1, 11.1, 11.7], "ωB97M-V": [9.5, 10.7, 11.6, 12.2], "spread": [2.7, 2.2, 1.9, 1.6]}}, "log10_share_of_sites_taken_if_it_did_not_react": {"r²SCAN+rVV10": [-5.9, -7.1, -7.9, -8.4], "rev-vdW-DF2": [-6.7, -7.7, -8.4, -8.9], "optB88-vdW": [-3.9, -5.5, -6.5, -7.2], "HSE06-D3(BJ)": [-4.4, -5.9, -6.8, -7.5], "ωB97M-V": [-5.1, -6.5, -7.3, -7.9], "spread": [2.8, 2.2, 1.9, 1.7]}}, "reactions": [{"equation": "PCl₃ → PCl₂* + Cl*, opening one of the face's Si–O bonds", "note": "By r²SCAN+rVV10 at 350 °C its product mostly falls back, so its rate rests on the assumed further step, and would be higher if that is quicker.", "vibrations": "calculated", "over_its_transition_state_from_the_bound_molecule": {"log10_prefactor_per_second_at_250_C": 11.4, "arrhenius_activation_energy_eV_at_250_C": {"r²SCAN+rVV10": 0.43, "rev-vdW-DF2": 0.5, "optB88-vdW": 0.61, "HSE06-D3(BJ)": 0.45, "ωB97M-V": 0.64}, "log10_rate_constant_per_second": {"r²SCAN+rVV10": [6.3, 7.3, 7.9, 8.4], "rev-vdW-DF2": [5.4, 6.6, 7.4, 7.9], "optB88-vdW": [4.1, 5.5, 6.5, 7.2], "HSE06-D3(BJ)": [6.0, 7.0, 7.7, 8.3], "ωB97M-V": [3.8, 5.3, 6.3, 7.0], "spread": [2.5, 2.0, 1.6, 1.4]}}, "log10_reverse_rate_constant_per_second": {"r²SCAN+rVV10": [-5.2, -1.7, 0.7, 2.4], "rev-vdW-DF2": [-3.3, -0.2, 2.0, 3.5], "optB88-vdW": [-4.0, -0.7, 1.5, 3.1], "HSE06-D3(BJ)": [-5.8, -2.2, 0.3, 2.1], "ωB97M-V": [-6.5, -2.8, -0.2, 1.6], "spread": [3.2, 2.6, 2.2, 1.9]}, "log10_rate_of_first_reaching_its_product_per_site_per_second": {"r²SCAN+rVV10": [0.4, 0.2, 0.1, 0.0], "rev-vdW-DF2": [-1.3, -1.1, -1.0, -0.9], "optB88-vdW": [0.2, 0.0, 0.0, -0.1], "HSE06-D3(BJ)": [1.6, 1.2, 0.9, 0.8], "ωB97M-V": [-1.3, -1.2, -1.1, -1.0], "spread": [2.9, 2.4, 2.0, 1.8]}, "log10_rate_per_site_per_second_if_it_were_the_only_reaction": {"r²SCAN+rVV10": [0.4, 0.2, -0.7, -2.4], "rev-vdW-DF2": [-1.3, -1.4, -3.0, -4.4], "optB88-vdW": [0.2, 0.0, -1.5, -3.2], "HSE06-D3(BJ)": [1.6, 1.2, 0.5, -1.3], "ωB97M-V": [-1.3, -1.2, -1.3, -2.6], "spread": [2.9, 2.6, 3.5, 3.1]}}, {"equation": "O–H* + PCl₃ → O–PCl₂* + HCl", "vibrations": "calculated and estimated", "over_its_transition_state_from_the_bound_molecule": {"log10_prefactor_per_second_at_250_C": 11.4, "log10_rate_constant_per_second": {"r²SCAN+rVV10": [-4.9, -1.8, 0.3, 1.9], "rev-vdW-DF2": [-3.5, -0.6, 1.3, 2.7], "optB88-vdW": [-3.8, -0.9, 1.1, 2.5], "HSE06-D3(BJ)": [-6.4, -3.0, -0.7, 1.0], "ωB97M-V": [-6.7, -3.2, -0.9, 0.8], "spread": [3.2, 2.6, 2.2, 1.9]}}, "log10_rate_per_site_per_second_if_it_were_the_only_reaction": {"r²SCAN+rVV10": [-10.8, -8.9, -7.5, -6.5], "rev-vdW-DF2": [-10.2, -8.4, -7.1, -6.2], "optB88-vdW": [-7.8, -6.4, -5.5, -4.7], "HSE06-D3(BJ)": [-10.7, -8.8, -7.5, -6.5], "ωB97M-V": [-11.8, -9.7, -8.2, -7.1], "spread": [4.0, 3.3, 2.7, 2.4]}}]}, "run_times": ["placing of the adsorbate's starts, by geometry alone: 2 s on 4 vCPUs (AMD EPYC).", "relaxations with a learned potential, and not DFT, 2 runs (99 atoms): 2 to 22 s each on one shared H100.", "anneals by molecular dynamics, and relaxations with a learned potential, and not DFT, 3 runs (97 to 99 atoms): 40 to 65 s each on one shared H100.", "search for poses with the learned potential PET-MAD-S 1.6.0 and D3 (99 atoms): 1,419 s on 16 vCPUs (AMD EPYC).", "r²SCAN+rVV10 relaxation, with the learned potential PET-MAD choosing the steps, 11 runs (95 to 99 atoms): 34 to 144 s each on 16 vCPUs (AMD EPYC, Intel Xeon).", "r²SCAN+rVV10 single point, with a search for lower electronic states, 12 runs (95 to 99 atoms): 41 to 153 s each on 16 vCPUs (AMD EPYC, Intel Xeon).", "r²SCAN+rVV10 relaxation of a molecule in the DFT code, with the learned potential PET-MAD choosing the steps, 2 runs (2 to 4 atoms): 22 to 51 s each on 8 vCPUs (AMD EPYC, Intel Xeon).", "r²SCAN+rVV10 single point of a molecule in the DFT code, with a search for lower electronic states, 2 runs (2 to 4 atoms): 18 to 43 s each on 8 vCPUs (AMD EPYC, Intel Xeon).", "search for the step's paths with the learned potential PET-MAD and D3(BJ), 2 runs (99 atoms): 3,049 to 3,745 s each on 16 vCPUs (AMD EPYC, Intel Xeon).", "first guesses at the step's saddles with the learned potential PET-MAD and D3(BJ), 2 runs (99 atoms): 285 to 412 s each on 16 vCPUs (AMD EPYC, Intel Xeon).", "searches for saddles and their ends with a learned potential, and not DFT, 6 runs (99 atoms): 29 to 182 s each on one shared H100.", "turning groups about their bonds, with no energies, 2 runs: 2 s each on 4 vCPUs (AMD EPYC).", "checks of the proposed structures with the learned potential PET-MAD and D3(BJ), 2 runs (99 atoms): 80 to 554 s each on 8 vCPUs (AMD EPYC, Intel Xeon).", "r²SCAN+rVV10 search for saddles and their ends in the DFT code, with the learned potential PET-MAD choosing the steps, 2 runs (99 atoms): 391 to 568 s each on 32 vCPUs (AMD EPYC).", "rev-vdW-DF2 single point of a molecule in the DFT code, with a search for lower electronic states, 2 runs (2 to 4 atoms): 38 to 62 s each on 8 vCPUs (Intel Xeon).", "optB88-vdW single point of a molecule in the DFT code, with a search for lower electronic states, 2 runs (2 to 4 atoms): 37 to 38 s each on 8 vCPUs (Intel Xeon).", "HSE06-D3(BJ) single point of a molecule in the DFT code, with a search for lower electronic states, 2 runs (2 to 4 atoms): 33 to 39 s each on 8 vCPUs (Intel Xeon).", "ωB97M-V single point of a molecule in the DFT code, with a search for lower electronic states, 2 runs (2 to 4 atoms): 125 to 133 s each on 8 vCPUs (Intel Xeon).", "rev-vdW-DF2 single point, with a search for lower electronic states, 2 runs (95 to 99 atoms): 39 to 108 s each on 16 vCPUs (AMD EPYC, Intel Xeon).", "optB88-vdW single point, with a search for lower electronic states, 2 runs (95 to 99 atoms): 37 to 43 s each on 16 vCPUs (AMD EPYC, Intel Xeon).", "HSE06-D3(BJ) single point, with a search for lower electronic states, 2 runs (95 to 99 atoms): 381 to 733 s each on 16 vCPUs (Intel Xeon).", "ωB97M-V single point, with a search for lower electronic states, 2 runs (95 to 99 atoms): 620 to 1,075 s each on 16 vCPUs (AMD EPYC, Intel Xeon).", "rev-vdW-DF2 single points on 3 structures in the DFT code, with a search for lower electronic states (99 atoms): 312 s on 16 vCPUs (Intel Xeon).", "optB88-vdW single points on 3 structures in the DFT code, with a search for lower electronic states (99 atoms): 275 s on 16 vCPUs (Intel Xeon).", "HSE06-D3(BJ) single points on 3 structures in the DFT code, with a search for lower electronic states (99 atoms): 778 s on 16 vCPUs (Intel Xeon).", "ωB97M-V single points on 3 structures in the DFT code, with a search for lower electronic states (99 atoms): 1,471 s on 16 vCPUs (AMD EPYC).", "rev-vdW-DF2 single points on 4 structures in the DFT code, with a search for lower electronic states (99 atoms): 114 s on 16 vCPUs (AMD EPYC).", "optB88-vdW single points on 4 structures in the DFT code, with a search for lower electronic states (99 atoms): 474 s on 16 vCPUs (Intel Xeon).", "HSE06-D3(BJ) single points on 4 structures in the DFT code, with a search for lower electronic states (99 atoms): 676 s on 16 vCPUs (AMD EPYC).", "ωB97M-V single points on 4 structures in the DFT code, with a search for lower electronic states (99 atoms): 2,279 s on 16 vCPUs (AMD EPYC).", "r²SCAN+rVV10 force constants by finite differences in the DFT code, 5 runs (95 to 99 atoms): 117 to 511 s each on 16 vCPUs (AMD EPYC, Intel Xeon).", "r²SCAN+rVV10 force constants by finite differences in the DFT code (4 atoms): 402 s on 8 vCPUs (Intel Xeon).", "r²SCAN+rVV10 search for saddles and their ends in the DFT code, with the learned potential PET-MAD choosing the steps (99 atoms): 263 s on 16 vCPUs (AMD EPYC)."]}